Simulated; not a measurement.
{"formula": "SrSnO3", "space_group": "Imma", "property": "vacancy", "of": {"defect": "Sr vacancy", "charge": 0}, "method": {"name": "r²SCAN supercell, relaxed in a fixed cell", "program": "dft", "known_error": "In 25 pure metals the vacancy's energy was 0.3 eV from the measured one on average and up to 1.1 eV off, and five vacancies other than O's in compounds with a gap were 0.2 to 1.1 eV too low; no alloy or metallic compound was checked, and of magnetic compounds only two oxides, whose O vacancies were 0.3 and 0.9 eV too high."}, "notes": ["It is in a supercell of 80 atoms that repeats every 11.4 Å.", "In the compound the chemical potential of Sr is at most its element's, and wherever it is lower, the vacancy costs less by as much.", "Only the neutral defect was calculated, though in a crystal with a gap a charged one may cost less.", "The values leave out spin–orbit coupling.", "The remaining notes are on the crystal's structure and ground state.", "The gap in r²SCAN is typically 20 to 30% too narrow, by our tests."], "caution": "Some of these results are doubtful; see the notes after them.", "values": {"formation_energy_with_its_atom_put_in_its_element_eV": 10.01, "the_same_with_no_atom_moved_eV": 10.98, "element_as": "fcc Sr (space group Fm-3m, ferromagnetic in r²SCAN, unlike the real metal; the moments lower that metal by about 8 meV per Sr atom)", "change_of_net_moment_muB": null}, "structure": {"cell": {"a": 5.717, "b": 8.051, "c": 5.763}, "sites": [["Sr", "4e", 0, 0.25, 0.4927], ["Sn", "4a", 0, 0, 0], ["O", "4e", 0, 0.25, 0.9268], ["O", "8g", 0.25, 0.0402, 0.25]], "relaxed_in": "r²SCAN", "starting_structure": "a calculated one from the Materials Project"}, "ground_state": {"method": "r²SCAN", "program": "dft", "energy_above_hull_meV_per_atom": 0, "magnetic_order": "none"}, "notes_on_the_results": {"notes": ["Another defect let the crystal relax to a form that is 3 meV per atom lower, so the crystal is unstable at 0 K, and these numbers are for the undistorted form.", "Relaxing moves the nearest atoms: 7 O by 0.19 Å outwards on average.", "It has a moment of 1.72 μB. This cell's electrons don't divide between the spins in whole numbers, as a lone defect's would, so its moment is unsure. The crystal's gap in r²SCAN is 2.56 eV, and the vacancy leaves 2.0 holes in the valence band or near it. Electrons or holes crowd the band of so small a cell, and an estimate of that, 0.07 eV, has been taken off the energy.", "Many real oxides, nitrides and halides trap a hole on one or two anions beside a cation's vacancy, and a functional without exact exchange tends to spread it. So such a vacancy's empty levels may lie much deeper in the gap, and nothing here shows that it is a shallow acceptor.", "A learned potential (PET-OMat) finds the crystal itself ready to distort, which may be its own error, so DFT started from the undistorted crystal. There was no general search for other minima, and one may be lower. Four further starting structures for DFT had a new bond between two of the vacancy's anions. Those gave no clearly lower form. Also relaxed: the same site from a starting structure with bonded anions, 0.60 eV higher (its largest move is O's 1.35 Å and its shortest new contact is O–O at 1.53 Å); the same site from a starting structure with bonded anions, 0.71 eV higher (its largest move is O's 1.37 Å and its shortest new contact is O–O at 1.53 Å); the same site from a starting structure with bonded anions, 1.06 eV higher (its largest move is O's 0.73 Å and its shortest new contact is O–O at 1.58 Å); the same site from a starting structure with bonded anions, 1.41 eV higher."]}, "run_times": {"this_property": ["The learned potential PET-OMat, relaxations of a supercell with a vacancy (79 atoms, 1 defect position): 58 s on 16 vCPUs (AMD EPYC).", "r²SCAN relaxation in a fixed cell, 7 runs (8 k-points): from 33 s (80 atoms, 5 steps) to 87 s (79 atoms, 10 steps) on 16 vCPUs (AMD EPYC), summing to 6.8 min.", "r²SCAN single point, 12 runs (79 atoms, spin-polarised): from 32 s to 69 s (both of those: 8 k-points) on 16 vCPUs (AMD EPYC), summing to 9.8 min.", "r²SCAN single point, 2 runs (10 atoms): 3 s (64 k-points) and 4 s (128 k-points) on 4 vCPUs (AMD EPYC).", "Together these used 4.7 vCPU-hours.", "Its runs, timed or not, include those on the perfect crystal, but not any shared ones behind its element's energy."]}}